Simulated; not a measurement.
{"formula": "Rb2HgPb", "space_group": "Cmcm", "property": "Bader charges", "method": {"name": "r²SCAN, with Bader's analysis of the density", "program": "our DFT code", "known_error": "In our tests on over 100 crystals, our DFT code's and VASP's mean charges of an element differed by 0.01 e in the median, and by about 0.3 e at most, in perchlorates, where our DFT code's match a calculation with all the electrons."}, "notes": ["A Bader charge is not an oxidation state: in a salt it's usually smaller, and in an alloy it also counts how the atoms share the space.", "Our own script averages the atoms' charges, and gives any maximum of the density on a bond between two like atoms of a non-metal or metalloid to those atoms.", "The values leave out spin–orbit coupling.", "The remaining notes are on the crystal's structure and ground state.", "Without spin–orbit coupling, the gap in r²SCAN of a compound of Pb, Bi or Po can be far wider than the real one, as it is in PbTe and Bi₂Te₃."], "values": {"mean_charges_e": {"Rb": 0.7, "Hg": -0.54, "Pb": -0.87}, "mean_basin_volumes_Å3": {"Rb": 35.1, "Hg": 44.3, "Pb": 57.5}}, "structure": {"cell": {"a": 11.489, "b": 8.51, "c": 7.037}, "sites": [["Rb", "8g", 0.1697, 0.3381, 0.25], ["Hg", "4a", 0, 0, 0], ["Pb", "4c", 0, 0.7344, 0.25]], "relaxed_in": "r²SCAN", "starting_structure": "a calculated one from the Alexandria database"}, "ground_state": {"method": "r²SCAN", "program": "our DFT code", "energy_above_hull_meV_per_atom": 6, "magnetic_order": "none"}, "run_times": {"this_property": ["Our DFT code, r²SCAN single point with Bader charges (8 atoms, 128 k-points): 24 s on 4 vCPUs (Intel Xeon)."]}}